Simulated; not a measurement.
{"formula": "Cs2NaVO4", "space_group": "P2_1/m", "property": "elastic stiffness", "method": {"name": "r²SCAN, from the stresses under strains of about 1% with the atoms relaxed, at 0 K", "program": "dft", "known_error": "In our tests of r²SCAN on semiconductors and insulators without moments, the bulk modulus was typically 6% from the measured one (167 crystals), and the shear modulus 4%, mostly too high (57)."}, "notes": ["The constants are the independent ones, in Voigt's notation, with x along a and y in the plane of a and b.", "The first three moduli are a polycrystal's, as Hill's means of Reuss's and Voigt's bounds, and they give the sound speeds and the Debye temperature. The hydrostatic bulk modulus is a single crystal's, in the limit of zero pressure. The minimum conductivity is Cahill's estimate of what vibrations alone would carry in the same solid fully disordered, at high temperature, and isn't the crystal's.", "An elastically stable crystal can still have unstable vibrations.", "The remaining notes are on the crystal's structure and ground state.", "In a chromate or an alkali metal's vanadate, the gap in r²SCAN can be too wide, as four were by 15 to 23% in our tests."], "values": {"bulk_modulus_GPa": 35.9, "shear_modulus_GPa": 16.5, "young_modulus_GPa": 42.9, "poisson_ratio": 0.3, "elastically_stable": true, "elastic_constants_GPa": {"C11": 64.6, "C12": 12.2, "C13": 28.7, "C22": 72.2, "C23": 21.6, "C33": 63.5, "C44": 16.2, "C55": 20.7, "C66": 8.1, "C15": 1.5, "C25": 1.2, "C35": 4.5, "C46": -2.4}, "density_g_per_cm3": 4.32, "hydrostatic_bulk_modulus_GPa": 35.7, "bulk_modulus_bounds_GPa": [35.7, 36.1], "shear_modulus_bounds_GPa": [14.8, 18.2], "universal_anisotropy_index": 1.1, "bulk_over_shear_modulus": 2.18, "young_moduli_along_x_y_z_GPa": [51.5, 64.7, 46.4], "linear_compressibilities_along_x_y_z_per_TPa": [10.1, 9.78, 8.06], "longitudinal_sound_speed_km_per_s": 3.66, "transverse_sound_speed_km_per_s": 1.95, "mean_sound_speed_km_per_s": 2.18, "debye_temperature_K": 242, "minimum_lattice_thermal_conductivity_W_per_m_K": 0.58}, "structure": {"cell": {"a": 6.054, "b": 6.164, "c": 8.32, "beta": 92.99}, "sites": [["Cs", "2e", 0.1545, 0.25, 0.1829], ["Cs", "2e", 0.6996, 0.25, 0.4883], ["Na", "2e", 0.6291, 0.25, 0.9743], ["V", "2e", 0.2063, 0.25, 0.7594], ["O", "2e", 0.1987, 0.25, 0.5538], ["O", "2e", 0.9403, 0.25, 0.8229], ["O", "4f", 0.3462, 0.0251, 0.8328]], "relaxed_in": "r²SCAN", "starting_structure": "a measured one from the Crystallography Open Database"}, "ground_state": {"method": "r²SCAN", "program": "dft", "energy_above_hull_meV_per_atom": 0, "magnetic_order": "none"}, "run_times": {"this_property": ["r²SCAN relaxation in a fixed cell for the elastic constants, 9 runs (16 atoms, 60 k-points): from 11 s (2 steps) to 27 s (5 steps) on 16 vCPUs, summing to 2.7 min."]}}